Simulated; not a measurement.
{"formula": "C8H5NO", "space_group": "P2_1/c", "property": "refractive index and optical absorption", "method": {"name": "r²SCAN+rVV10 by independent particles, moved to HSE06's gap, without excitons, local fields, phonons or spin–orbit coupling", "program": "dft", "known_error": "In our tests on three crystals of molecules or rare-gas atoms the refractive index was 6 to 9% too high, partly because their relaxed cells are denser than the measured ones."}, "notes": ["Local fields, which are strong in a molecule or a molecular ion, would lower the index most along its bonds, and can halve the birefringence, though they hardly changed a carbonate's.", "The onsets rest on HSE06's gap, which is too narrow in such crystals, and leave out excitons, which lower a real edge and so take back much of that error, or reverse it. In our two tests, that gap lay 0.3 and 0.4 eV above the measured edge of absorption.", "The remaining notes are on the crystal's structure and ground state.", "In a crystal of molecules, the gap in r²SCAN+rVV10 was typically 35 to 45% narrower than by G₀W₀ in our tests."], "values": {"refractive_index_at_long_wavelengths": 1.85, "electronic_permittivity": 3.42, "refractive_index_at_589_nm": 1.91, "refractive_index_at_589_nm_by_polarisation": {"at 28° from a": 1.52, "along b": 1.98, "at 30° from c": 2.19}, "birefringence_at_long_wavelengths": 0.591, "birefringence_at_589_nm": 0.666, "abbe_number": 17, "onset_of_direct_absorption_at_1_per_μm_eV": 3.98, "onset_above_band_gap_eV": 0.08, "onset_of_direct_absorption_at_10_per_μm_eV": 4.28, "direct_absorption_at_589_nm_per_μm": 0, "efficiency_of_an_ideal_solar_cell_0.5_μm_thick_by_direct_absorption_percent": 0.0}, "structure": {"cell": {"a": 3.67, "b": 15.301, "c": 10.488, "beta": 92.13}, "sites": [["C", "4e", 0.0033, 0.1897, 0.2603], ["C", "4e", 0.0492, 0.0331, 0.2955], ["C", "4e", 0.0744, 0.2192, 0.7974], ["C", "4e", 0.1158, 0.1183, 0.3373], ["C", "4e", 0.1233, 0.5186, 0.323], ["C", "4e", 0.1731, 0.6737, 0.3572], ["C", "4e", 0.2322, 0.5887, 0.3996], ["C", "4e", 0.291, 0.129, 0.4596], ["H", "4e", 0.0705, 0.6705, 0.7632], ["H", "4e", 0.1355, 0.5213, 0.8554], ["H", "4e", 0.175, 0.048, 0.8544], ["H", "4e", 0.2628, 0.7286, 0.4157], ["H", "4e", 0.3677, 0.5782, 0.4918], ["O", "4e", 0.2796, 0.1975, 0.8858], ["N", "4e", 0.4299, 0.1293, 0.5606]], "relaxed_in": "r²SCAN+rVV10", "starting_structure": "a measured one from the Crystallography Open Database"}, "ground_state": {"method": "r²SCAN+rVV10", "program": "dft", "energy_above_hull_meV_per_atom": 297, "magnetic_order": "none"}, "notes_on_the_results": {"notes": ["Every transition is moved up by 1.00 eV, which makes the least direct gap 3.91 eV, as in HSE06. That is also its band gap, to within 0.02 eV.", "The transition across r²SCAN+rVV10's least direct gap, at Γ, is weak: its Kane energy 2|p|²/m is 0.02 eV, as a mean over polarisations. That is summed over the 2 transitions within about 0.03 eV of the lowest. The first transition at that point whose mean Kane energy is 1 eV or more lies 0.36 eV higher.", "Some polarisation reaches 1 per μm at 3.95 eV, and at 4.08 eV all of them do, a spread of 0.14 eV. The first polarisation lies along b and the last at 13° from a, 90° apart.", "Up to 11 eV, the mean ε₂, smoothed by 0.1 eV, has peaks of 5.9 at 4.7 eV, 5.2 at 5.9 eV, 2.7 at 7.4 eV and 2.7 at 9.5 eV.", "The remaining notes are on the crystal's structure and ground state.", "Its volume ends 7% smaller than in the measured structure from which it began. The calculation leaves out thermal and zero-point expansion."]}, "run_times": {"this_property": ["HSE06 single point with band energies (60 atoms, 24 k-points, bands at 5 k-points): 46 s on 32 vCPUs (Intel Xeon).", "r²SCAN+rVV10 single point with independent-particle optics (60 atoms, 28 k-points, 14-point k-mesh for the optics, 240 bands, k·p interpolation between the k-points): 49 s on 16 vCPUs (Intel Xeon).", "r²SCAN+rVV10 single point with independent-particle optics (60 atoms, 28 k-points, 1 k-point for the optics, 84 empty bands): 34 s on 16 vCPUs (Intel Xeon).", "Together these used 47 vCPU-minutes."]}}